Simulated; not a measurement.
{"formula": "Na2BaGeTe4", "space_group": "I-42m", "property": "electric field gradients and quadrupole couplings", "method": {"name": "r²SCAN+rVV10", "program": "dft", "known_error": "In our tests on 74 crystals, 83 quadrupole couplings of various elements lay typically 10% from the measured ones, and within 25% four times in five, though small ones can be far off."}, "notes": ["The gradients are for atoms at rest. Vzz is the tensor's principal value of largest size. A coupling is the size of eQVzz/h, for the isotope's tabulated quadrupole moment Q (Stone, IAEA, INDC(NDS)-0833, 2021).", "Spin–orbit coupling is left out, which can move the gradients at and beside Te. In our tests it moved some heavy elements' by next to nothing, and Bi's in Bi₂Se₃ by over half."], "caution": "The crystal's structure or ground state is in some doubt; see the notes after the results.", "structure": {"cell": {"a": 7.841, "c": 8.383}, "sites": [["Na", "4c", 0, 0.5, 0], ["Ba", "2a", 0, 0, 0], ["Ge", "2b", 0, 0, 0.5], ["Te", "8i", 0.1958, 0.1958, 0.3272]], "relaxed_in": "r²SCAN+rVV10", "starting_structure": "a calculated one, made by putting other elements into a structure from the Materials Project or the Crystallography Open Database and relaxing it with the learned potential PET-OMat"}, "values": {"sites": {"Na": {"Vzz_1e21_V_per_m2": -0.64, "asymmetry": 0.31, "Vzz_axis": "at right angles to c", "isotope": "23Na", "quadrupole_coupling_size_MHz": 1.62, "highest_NQR_line_MHz": 0.824}, "Ba": {"Vzz_1e21_V_per_m2": -5.51, "asymmetry": 0.0, "isotope": "137Ba", "quadrupole_coupling_size_MHz": 31.4, "highest_NQR_line_MHz": 15.7}, "Ge": {"Vzz_1e21_V_per_m2": 0.94, "asymmetry": 0.0, "isotope": "73Ge", "quadrupole_coupling_size_MHz": 4.46, "highest_NQR_line_MHz": 0.743}, "Te": {"Vzz_1e21_V_per_m2": 55.1, "asymmetry": 0.12}}}, "ground_state": {"method": "r²SCAN+rVV10", "program": "dft", "energy_above_hull_meV_per_atom": 10, "magnetic_order": "none"}, "notes_on_the_results": {"notes": ["The remaining notes are on the crystal's structure and ground state.", "In r²SCAN+rVV10, a gap as narrow as this crystal's is often half the real one, or less."]}, "run_times": {"this_property": ["r²SCAN+rVV10 single point with electric field gradients (8 atoms, 192 k-points): 11 s on 4 vCPUs (AMD EPYC)."]}}